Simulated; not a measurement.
{"formula": "C10H12AgF3N2O2", "space_group": "P-1", "property": "band gap under pressure", "method": {"name": "r²SCAN+rVV10, from cells of slightly less and more volume with the shape and atoms relaxed, at 0 K", "program": "dft", "known_error": "In our tests of r²SCAN on nine mostly stiff crystals without moments, the gap's dE/d ln V was on average 1.0 eV from the measured one and its dE/dP 7 meV per GPa, though a soft crystal's error per GPa can be many times that."}, "notes": ["Its molecules, chains or layers are only weakly bound to one another, so the modulus, and any slope per GPa, is rough.", "The remaining notes are on the crystal's structure and ground state.", "r²SCAN+rVV10 puts Cu's and Ag's filled d levels too high, so such a compound's gap is typically 0.6 to 1.1 eV too narrow, and can close."], "structure": {"cell": {"a": 8.987, "b": 8.628, "c": 9.433, "alpha": 114.51, "beta": 117.9, "gamma": 93.98}, "sites": [["Ag", "2i", 0.1069, 0.1195, 0.2634], ["C", "2i", 0.113, 0.6252, 0.6827], ["C", "2i", 0.1532, 0.4722, 0.5993], ["C", "2i", 0.1656, 0.278, 0.0106], ["C", "2i", 0.1911, 0.9275, 0.5077], ["C", "2i", 0.2252, 0.4765, 0.1659], ["C", "2i", 0.2334, 0.7683, 0.882], ["C", "2i", 0.3164, 0.4362, 0.7078], ["C", "2i", 0.3525, 0.9654, 0.5029], ["C", "2i", 0.4908, 0.1469, 0.278], ["C", "2i", 0.4954, 0.0694, 0.394], ["O", "2i", 0.0556, 0.1703, 0.0027], ["O", "2i", 0.2355, 0.2465, 0.9208], ["N", "2i", 0.0392, 0.3508, 0.4176], ["N", "2i", 0.3508, 0.0345, 0.3988], ["H", "2i", 0.0768, 0.933, 0.3969], ["H", "2i", 0.1568, 0.7935, 0.489], ["H", "2i", 0.2135, 1.0249, 0.6418], ["H", "2i", 0.1765, 0.763, 0.9608], ["H", "2i", 0.2437, 0.9001, 0.892], ["H", "2i", 0.3018, 0.3931, 0.7962], ["H", "2i", 0.3383, 0.3297, 0.6134], ["H", "2i", 0.3658, 0.7569, 0.9462], ["H", "2i", 0.3552, 0.1392, 0.188], ["H", "2i", 0.4349, 0.5554, 0.7997], ["H", "2i", 0.4245, 0.7119, 0.6341], ["H", "2i", 0.46, 0.9248, 0.8078], ["F", "2i", 0.0907, 0.5231, 0.18], ["F", "2i", 0.3004, 0.5974, 0.1445], ["F", "2i", 0.348, 0.4974, 0.3332]], "relaxed_in": "r²SCAN+rVV10", "starting_structure": "a measured one from the Crystallography Open Database"}, "values": {"gap_slope_with_pressure_meV_per_GPa": -129, "gap_slope_with_log_volume_eV": 2.35, "least_direct_gap_slope_with_log_volume_eV": 2.34, "hydrostatic_bulk_modulus_GPa": 18.3}, "ground_state": {"method": "r²SCAN+rVV10", "program": "dft", "energy_above_hull_meV_per_atom": 264, "band_gap_eV": 2.58, "magnetic_order": "none"}, "notes_on_the_results": {"notes": ["With 2% less and more volume (steps of 0.02 in ln V), and the shape and atoms relaxed, the pressure changes by +0.40 and −0.33 GPa, which is a bulk modulus of 18.3 GPa. Each 1% of volume changes a by 0.24%, b by 0.40% and c by 0.26%, and the angles too.", "The r²SCAN+rVV10 gap changes by −49 meV when squeezed and by +46 meV when stretched, so dE/d ln V is 2.35 eV and dE/dP is −128.6 meV per GPa.", "The least direct gap changes by −48 meV when squeezed and by +45 meV when stretched, so its dE/d ln V is 2.34 eV and its dE/dP is −127.9 meV per GPa.", "The remaining notes are on the crystal's structure and ground state.", "Its volume ends 8% smaller than in the measured structure from which it began. The calculation leaves out thermal and zero-point expansion."]}, "run_times": {"this_property": ["r²SCAN+rVV10 relaxation in a fixed cell, 11 runs (60 atoms, 80 k-points): from 25 s (1 step) to 5.4 min (8 steps) on 16 vCPUs, summing to 21 min.", "r²SCAN+rVV10 single point with band energies, 3 runs (60 atoms, 3×3×3 k-mesh): from 20 s (bands at 53 k-points) to 21 s (bands at 65 k-points) on 16 vCPUs (AMD EPYC), summing to 62 s.", "Together these used 5.8 vCPU-hours."]}}